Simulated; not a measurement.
{"formula": "SnGeTe2", "space_group": "R3m", "property": "point defect", "of": {"defect": "Ho on Sn's site"}, "method": {"name": "r²SCAN+rVV10 supercell at one k-point, searched from several starting structures in PBEsol, corrected for its size, and set against HSE06's band edges, with the 4f electrons of Ho held in the core, as many as Ho³⁺ has", "program": "VASP 6.6.1, with our DFT code for the band edges and the permittivity, and pydefect 0.10.1 for the correction", "known_error": "This sort of defect wasn't checked systematically, but donors' levels deeper than 0.1 eV were 0.4 eV from measured ones on average, and anion vacancies' 0.6 eV; any level at which the 4f shell of Ho gains or loses an electron is missing, and so is any charge that needs one; formation energies were 0.5 eV off for Schottky and Frenkel pairs, nearly all in halides, and a like calculation of neutral oxygen vacancies was 0.8 eV off."}, "notes": ["Charges from +1 to −1 were calculated, in a supercell of 48 atoms whose images lie 12.0 Å apart. There, at one mean-value k-point, away from Γ, VASP relaxed eight defect structures with PBEsol, and then, with r²SCAN+rVV10, the best at each charge that the defect held. A relaxation stops, often at its first step in the second functional, once it is predicted to gain under 4 meV more in the first or 8 meV in the second, and that gain is counted. One that runs out of steps may have up to 50 meV left. The size correction (after Kumagai and Oba) uses a static permittivity of 23 to 30 by axis.", "Only the nearest neighbours are listed, so longer bonds may be left out.", "The remaining notes are on the crystal's structure and ground state.", "With spin–orbit coupling a gap in r²SCAN+rVV10 is usually too narrow, so it needn't be nearer the real one than the gap without."], "caution": "Some of these results are doubtful; see the notes after them.", "structure": {"cell": {"a": 4.184, "c": 24.708}, "sites": [["Sn", "3a", 0, 0, 0], ["Ge", "3a", 0, 0, 0.1752], ["Te", "3a", 0, 0, 0.5974], ["Te", "3a", 0, 0, 0.7841]], "relaxed_in": "r²SCAN+rVV10", "starting_structure": "a calculated one from the Alexandria database"}, "values": {"host_band_gap_eV": 0.28, "stable_charges": [1, 0], "further_charges_may_be_stable": true, "transition_levels": [{"charges": "+1/0", "above_valence_band_eV": 0.28, "below_conduction_band_eV": 0.0, "kind": "shallow donor"}], "formation_energy_with_fermi_level_at_valence_band_top_eV": {"+1": 0.96, "0": 1.24}, "formation_energy_with_fermi_level_in_mid_gap_eV": 1.1, "growth_for_these_energies": {"favours_the_defect": "most", "chemical_potentials_from_elements_at_0_K_eV": {"Ho": -3.95, "Sn": -0.43}, "in_equilibrium_with": ["the phases into which the crystal would decompose, in its place", "elemental Ge", "solid GeTe from Alexandria", "solid Ho₂Te₃ from the Materials Project"]}}, "ground_state": {"method": "r²SCAN+rVV10", "program": "our DFT code", "energy_above_hull_meV_per_atom": 63, "magnetic_order": "none"}, "notes_on_the_results": {"notes": ["Aligned by the mean electrostatic potential, HSE06's valence-band top lies 0.06 eV below r²SCAN+rVV10's, and its conduction-band bottom 0.09 eV above r²SCAN+rVV10's, whose gap is 0.13 eV with the supercell's settings. Spin–orbit coupling is left out, and may narrow that gap by up to a few tenths of an eV. Unless it is said below, a deep level stays put while those edges move, so its depth changes by that edge's shift.", "The level (+1/0) is shallow: no deeper state of its electron was found by a search that began in PBEsol, and a hydrogen-like model with a calculated band mass of 0.2 free-electron masses binds it by under 0.01 eV.", "At a charge of +1, it has 6 Te at 3.09 to 3.20 Å and 1 Ge at 3.66 Å, where Sn had 3 Te at 2.96 Å, and lies 0.7 Å off the site.", "These energies put the crystal 63 meV per atom above its competing phases of other formulas, so it is taken as level with them, which narrows the chemical potentials' range or fixes them.", "The 4f electrons of Ho are held in the core, so any band edge, level or trapping that they would bring is left out. At a charge of −1 the extra electrons spread widely from each of the search's usual starting structures that settled in PBEsol, whose conduction band lies too low. So four distorted starting structures were relaxed again at a k-point where that band lies 0.43 eV higher. The lowest structure that kept those electrons localised wasn't the best at that charge back at the usual k-point. A DX centre isn't ruled out.", "No growth is in equilibrium with so unstable a crystal. Its own atoms' chemical potentials are on average 0.06 eV higher than those that are used, and one element's may be several times that, which would shift the formation energies, but not the levels.", "The remaining notes are on the crystal's structure and ground state.", "Another structure of this formula, one from Alexandria in space group R-3m, lies 27 meV per atom below the crystal.", "In r²SCAN+rVV10, a gap as narrow as this crystal's is often half the real one, or less."]}, "run_times": {"this_property": ["Our DFT code, r²SCAN single point, 2 runs (4 atoms): 3 s (100 k-points) and 6 s (392 k-points) on 4 vCPUs (AMD EPYC).", "Our DFT code, r²SCAN single point with band energies, 6 runs (4 atoms): from 4 s (242 k-points, bands at 9 k-points) to 9 s (242 k-points, bands at 151 k-points) on 4 vCPUs (AMD EPYC), summing to 40 s.", "Our DFT code, HSE06 single point with band energies (4 atoms, 196 k-points, bands at 7 k-points): 1.7 min on 16 vCPUs (AMD EPYC).", "Our DFT code, r²SCAN DFPT Γ-point phonons, permittivity and Born charges with their ground state (4 atoms, 242 k-points, 1,024-point k-mesh for the density and further k-points of its own for the field's response): 35 s on 16 vCPUs (AMD EPYC).", "pydefect, finite-size charge corrections, 8 runs: 2 to 3 s each on 4 vCPUs, summing to 21 s.", "Its runs, timed or not, include those on the perfect crystal, and any on an element, but not those behind its hull of competing phases."]}}